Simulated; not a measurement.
{"formula": "Y3ScO6", "space_group": "R-3", "property": "relaxed structure and formation energy", "method": {"name": "r²SCAN", "program": "dft", "known_error": "On oxides and halides in our tests, it missed measured formation enthalpies by 0.07 eV per atom and volumes by 1% on average. Its competing phases and elements may have used one too. Put on one zero, their energies agreed within 0.13 meV per atom in nine of ten, but about one magnetic run in fifty ended in another state."}, "notes": ["A learned potential took the relaxation's first steps, and DFT finished it. No distortion of lower symmetry was looked for, except any that an order of spins or orbitals brings, so the crystal may be unstable against one.", "The hull is built from a list of measured and predicted phases of these elements, in the same method. Most of those were relaxed by a learned potential and then loosely by DFT, which in a few left the potential's cell as it was.", "In our tests the cohesive energies of 22 transition metals missed by 0.4 eV per atom on average, and a compound carries its elements' errors in proportion.", "A label such as Sc1 counts that element's sites, in the structure's order.", "The formation energy is relative to hcp Y (ferromagnetic in r²SCAN, unlike the real metal; the moments lower that metal by about 40 meV per Y atom), hcp Sc (ferromagnetic in r²SCAN, unlike the real metal; the moments lower that metal by about 40 meV per Sc atom) and O₂ molecules.", "Our list of phases has no other structure of this formula, so none was compared.", "The gap in r²SCAN is typically 20 to 30% too narrow, by our tests."], "structure": {"cell": {"a": 9.444, "c": 10.956}, "sites": [["Y", "18f", 0.0412, 0.267, 0.2058], ["Sc", "3a", 0, 0, 0], ["Sc", "3b", 0, 0, 0.5], ["O", "18f", 0.0278, 0.1856, 0.8797], ["O", "18f", 0.0274, 0.2092, 0.4033]], "relaxed_in": "r²SCAN", "before_relaxation": {"source": "a calculated one from the Materials Cloud three-dimensional crystals database, as copied in the data set Massive Atomic Diversity", "space_group": "R-3", "cell": {"a": 9.388, "c": 10.891}, "sites": [["Y", "18f", 0.0412, 0.267, 0.2058], ["Sc", "3a", 0, 0, 0], ["Sc", "3b", 0, 0, 0.5], ["O", "18f", 0.0279, 0.1858, 0.8795], ["O", "18f", 0.0276, 0.2098, 0.4035]]}}, "values": {"formation_energy_eV_per_atom": -3.873, "energy_above_hull_meV_per_atom": 0, "cohesive_energy_eV_per_atom": 7.22, "band_gap_eV": 5.2, "gap_is_direct": true, "least_direct_gap_eV": 5.2, "density_g_per_cm3": 4.8, "volume_Å3_per_atom": 14.1, "magnetic_order": "none", "dimensions_of_bonding": 3, "is_polar": false, "nearest_neighbours_Å": {"Sc–O": 2.1, "Y–O": 2.22}, "neighbours": {"Y": "6 O at 2.22 to 2.33 Å", "Sc1": "6 O at 2.10 Å [ScO₆ octahedron, angles 85 to 95°]", "Sc2": "6 O at 2.14 Å [ScO₆ octahedron, angles 82 to 98°]", "O1": "1 Sc at 2.10 Å and 3 Y (1 at 2.25, 1 at 2.28 and 1 at 2.30 Å)", "O2": "1 Sc at 2.14 Å and 3 Y (1 at 2.22, 1 at 2.32 and 1 at 2.33 Å)"}, "shortest_distances_of_other_pairs_Å": {"Y–Sc": 3.26, "Y–Y": 3.47}, "lowest_mixture_of_other_formulas": [{"formula": "Y2O3", "space_group": "Ia-3", "share_of_atoms": 0.75, "formation_energy_eV_per_atom": -3.871, "structure_is_from": "the Materials Project"}, {"formula": "Sc2O3", "space_group": "Ia-3", "share_of_atoms": 0.25, "formation_energy_eV_per_atom": -3.857, "structure_is_from": "the Materials Project"}], "energy_above_that_mixture_meV_per_atom": -5}, "notes_on_the_results": {"notes": ["Through its 6 O, Y shares edges with 4 Y and 2 Sc, and corners with 4 Y (Y–O–Y 121 to 126°) and 2 Sc. Through its 6 O, each Sc shares edges with 6 Y, and corners with 6 Y.", "The relaxed crystal is itself among the listed phases, one built by analogy with a form of Ho₃ScO₆.", "No moments survive from a start with parallel spins.", "The band gap is direct, at Γ."]}, "run_times": {"relaxation_and_ground_state": ["r²SCAN single point, 2 runs (20 atoms): 10 s (54 k-points, spin-polarised) and 19 s (128 k-points) on 4 vCPUs.", "r²SCAN relaxation (20 atoms, 54 k-points, 4 steps): 10 s on 4 vCPUs (AMD EPYC 9R45).", "r²SCAN single point with band energies (20 atoms, 54 k-points, bands at 55 k-points): 30 s on 4 vCPUs (Intel Xeon Platinum 8488C).", "r²SCAN single point with band energies (20 atoms, 54 k-points, bands at 22 k-points): 4 s on 16 vCPUs (AMD EPYC).", "Together these used 5.7 vCPU-minutes."]}}